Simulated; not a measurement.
{"formula": "MnZn2Ga", "space_group": "P4/mmm", "property": "plasma frequency and Fermi velocity", "method": {"name": "r²SCAN", "program": "The DFT code and BoltzTraP2 26.3.1", "known_error": "In our tests on 28 metals, its plasma frequencies missed the measured ones by 13% in the median and were mostly too high, most of all in the magnets Fe and FeSn, at 1.7 and 2.6 times the measured."}, "notes": ["BoltzTraP2 interpolated the bands from 322 irreducible k-points. The sums over the Fermi surface are at 300 K, without spin–orbit coupling. The plasma frequency is Drude's, unscreened. All electrons are taken to have one mean free path λ, which isn't calculated. Correlations that make electrons heavier are left out.", "These are the figures of the magnetic order that is given, and can change much with that order.", "The remaining notes are on the crystal's structure and ground state.", "r²SCAN can give a metal moments that are too large, or that the real one lacks, and can choose the wrong order."], "caution": "The crystal's structure or ground state is in some doubt; see the notes after the results.", "structure": {"cell": {"a": 3.781, "c": 3.911}, "sites": [["Mn", "1a", 0, 0, 0], ["Zn", "2e", 0, 0.5, 0.5], ["Ga", "1c", 0.5, 0.5, 0]], "relaxed_in": "r²SCAN", "starting_structure": "a calculated one from the Alexandria database"}, "values": {"plasma_frequency_eV": 6.82, "rms_fermi_velocity_1e5_m_per_s": 9.0, "resistivity_times_mean_free_path_1e-16_ohm_m2": 10.7, "lowest_plasma_frequency_eV": 6.62, "highest_plasma_frequency_eV": 6.91, "resistivity_times_mean_free_path_along_best_axis_1e-16_ohm_m2": 10.4, "resistivity_times_mean_free_path_along_worst_axis_1e-16_ohm_m2": 11.2, "spin_polarisation_of_current_percent": 43}, "ground_state": {"method": "r²SCAN", "program": "dft", "energy_above_hull_meV_per_atom": 0, "magnetic_order": "ferromagnetic", "kind_of_order_is_decided_in_this_method": false}, "notes_on_the_results": {"notes": ["The plasma frequency is 6.91 eV in the ab plane and 6.62 along c, with a root mean square of 6.82.", "The resistivity times λ is 10.4 × 10⁻¹⁶ Ω m² in the ab plane and 11.2 along c, with a harmonic mean of 10.7.", "The mean plasma frequency is 5.77 eV for the majority spin and 3.64 eV for the minority spin, which add in squares. In these sums the two spins have 0.13 and 0.17 states per eV and atom, with root-mean-square velocities of 11.6 and 6.36 × 10⁵ m/s. With one relaxation time, the current's spin polarisation is 43%, in favour of the majority spin.", "The remaining notes are on the crystal's structure and ground state.", "The magnetic order is undecided, since the lowest states are too close to rank with confidence."]}, "run_times": {"this_property": ["r²SCAN single point with band energies, 3 runs (4 atoms, 3,888 k-points, spin-polarised): from 9 s (bands at 135 k-points) to 11 s (bands at 322 k-points) on 16 vCPUs (AMD EPYC), summing to 30 s.", "BoltzTraP2, band interpolation and Boltzmann transport, 2 runs (4 atoms): 13 s (7 bands, 135 irreducible k-points) and 16 s (8 bands, 322 irreducible k-points) on 4 vCPUs (AMD EPYC).", "Together these used 9.9 vCPU-minutes."]}}